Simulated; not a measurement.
{"formula": "Ba2In", "space_group": "Pnma", "property": "dilute substitutional solute", "of": {"solute": "Si"}, "method": {"name": "r²SCAN supercell, relaxed in a fixed cell and corrected for its strain", "program": "dft", "known_error": "In pure non-magnetic metals, plain r²SCAN missed 22 measured heats of solution by 0.13 eV on average and up to 0.5, 32 changes of volume by 0.6 Å³ and up to 3.8, with transition metals' the worst, and 18 bindings with a vacancy by 0.07 eV and up to 0.2, and all three heats at saturation were 0.3 to 0.7 eV too high; no compound was checked; no magnet was checked in this functional."}, "notes": ["One atom of Si took the place of one of In or Ba in a ferromagnetic supercell of 48 atoms that repeats every 13.7 Å, and the atoms were relaxed in the fixed cell. Each of three unlike sites was calculated.", "An element's sites are numbered in the order in which the structure lists them."], "caution": "The crystal's structure or ground state is in some doubt; see the notes after the results.", "structure": {"cell": {"a": 8.243, "b": 5.926, "c": 10.975}, "sites": [["Ba", "4c", 0.0198, 0.25, 0.1899], ["Ba", "4c", 0.1729, 0.25, 0.5752], ["In", "4c", 0.2361, 0.25, 0.8955]], "relaxed_in": "r²SCAN", "starting_structure": "a calculated one from the Materials Project"}, "values": {"replaces": "In", "heat_of_solution_from_its_element_eV": -0.87, "chemical_potential_of_the_replaced_atom_for_that_heat_from_its_element_eV": -1.0, "heat_of_solution_at_saturation_eV": 0.16, "change_of_volume_Å3_per_solute_atom": -10.3}, "ground_state": {"method": "r²SCAN", "program": "dft", "energy_above_hull_meV_per_atom": 10, "magnetic_order": "ferromagnetic", "kind_of_order_is_decided_in_this_method": false}, "notes_on_the_results": {"notes": ["Its heat of solution on In is −0.87 eV, counted from Si (space group Fd-3m), so dissolving it gives off heat. That is for the growth of the host that favours the solute most, with a chemical potential, counted from the element at 0 K, of −1.00 eV for In, in equilibrium with solid BaIn from the Materials Project and solid Ba₂₈In₁₁ (structure by analogy). The heat would be 0.85 eV on Ba2 and 0.94 eV on Ba1, in the growth that favours each. At saturation the heat on In is 0.16 eV, with chemical potentials, counted from the elements at 0 K, of −1.03 eV for Si and −1.00 eV for In, in equilibrium with solid BaIn from the Materials Project, solid Ba₂₈In₁₁ (structure by analogy) and solid Ba₂Si from the Materials Project. That heat depends on how stable solid Ba₂₈In₁₁ really is, for which only a predicted structure was used. The higher the heat at saturation, the less dissolves.", "With the Si on In, relaxing moves the nearest atoms: 9 Ba by 0.01 to 0.20 Å inwards. The Si ends 0.05 Å off the site, and as nearest neighbours has 9 Ba at 3.42 to 4.26 Å. By the cell's stress and the host's bulk modulus, each atom of Si would shrink the crystal by 10.3 Å³, or 23% of a mean atom's volume. The Si has next to no moment. It changes the crystal's net moment by −0.26 μB.", "On Ba1 the Si would change the volume by −7.2 Å³, ends 1.11 Å off the site, and has 1 In at 2.63 Å.", "With the Si on Ba2, a check fails. One In lies 8.3 Å away, about as far as the supercell reaches, yet its bond to one Ba, which is 6.9 Å from the defect, goes from 4.23 to 4.71 Å. So the distortion may be that of the defect and its copies together, and a lone one's may differ. That bears only on a much dearer site's figure.", "No site between the atoms was calculated. Each cell was relaxed again after the Si had been pushed 0.3 Å off its place, so that no symmetry could hold it. That gained no more than 0.02 eV. A lower form may still have been missed. Zero-point motion and the entropy of vibrations are left out.", "The remaining notes are on the crystal's structure and ground state.", "Learned potentials relaxed some other structures of this formula and put them higher, and DFT didn't calculate them, so one may still be lower.", "The magnetic order is undecided, since the lowest states are too close to rank with confidence. DFT often gives a metal weak moments that the real one lacks, so this one's may not be real."]}, "run_times": {"this_property": ["Choice of a supercell: 2 s on 16 vCPUs (Intel Xeon).", "r²SCAN single point, 12 runs: from 66 s (12 atoms, 288 k-points, spin-polarised) to 50 min (48 atoms, 72 k-points, spin-polarised) on 16 vCPUs, summing to 2.4 h.", "r²SCAN relaxation in a fixed cell, 12 runs (48 atoms, 2×2×2 k-mesh, spin-polarised): from 3.0 min (5 steps) to 15 min (8 steps) on 16 vCPUs, summing to 83 min.", "Together these used 60 vCPU-hours.", "Its runs, timed or not, include those on the perfect crystal, but not any shared ones behind its elements' energies and its competing phases."]}}